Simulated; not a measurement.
{"formula": "CaGeSiO5", "space_group": "C2/c", "property": "point defect", "of": {"defect": "La on Ca's site"}, "method": {"name": "r²SCAN supercell at one k-point, searched from several starting structures in PBEsol, corrected for its size, and set against HSE06's band edges", "program": "VASP 6.6.1, with our DFT code for the band edges and the permittivity, and pydefect 0.10.1 for the correction"}, "notes": ["Charges from +1 to −1 were calculated, in a supercell of 80 atoms whose images lie 9.6 Å apart. There, at one mean-value k-point, away from Γ, VASP relaxed eleven defect structures with PBEsol, and then, with r²SCAN, the best at each charge that the defect held. A relaxation stops, often at its first step in the second functional, once it is predicted to gain under 4 meV more in the first or 8 meV in the second, and that gain is counted. One that runs out of steps may have up to 50 meV left. The size correction (after Kumagai and Oba) uses a static permittivity of 9.5 to 11.9 by axis.", "The remaining notes are on the crystal's structure and ground state.", "The gap in r²SCAN is typically 20 to 30% too narrow, by our tests."], "caution": "Some of these results are doubtful; see the notes after them.", "structure": {"cell": {"a": 6.483, "b": 8.606, "c": 6.767, "beta": 113.52}, "sites": [["Ca", "4e", 0, 0.3326, 0.25], ["Ge", "4a", 0, 0, 0], ["Si", "4e", 0, 0.6843, 0.25], ["O", "4e", 0, 0.0714, 0.25], ["O", "8f", 0.1014, 0.2063, 0.6121], ["O", "8f", 0.1887, 0.433, 0.9148]], "relaxed_in": "r²SCAN", "starting_structure": "a calculated one from the Open Quantum Materials Database"}, "values": {"host_band_gap_eV": 5.72, "stable_charges": null, "transition_levels": [{"charges": "+1/0", "above_valence_band_eV": null, "below_conduction_band_eV": null}, {"charges": "0/-1", "above_valence_band_eV": null, "below_conduction_band_eV": null}], "formation_energy_with_fermi_level_at_valence_band_top_eV": {"+1": -2.71, "0": null, "-1": 7.71}, "formation_energy_with_fermi_level_in_mid_gap_eV": 0.15, "growth_for_these_energies": {"favours_the_defect": "most", "chemical_potentials_from_elements_at_0_K_eV": {"La": -6.0, "Ca": -4.64}, "in_equilibrium_with": ["elemental Ge", "solid GeO₂ from the Materials Project", "solid La₂Si₂O₇ from the Materials Project"]}, "unpaired_electrons": {"+1": 0, "0": 1, "-1": 0}}, "ground_state": {"method": "r²SCAN", "program": "our DFT code", "energy_above_hull_meV_per_atom": 0, "magnetic_order": "none"}, "notes_on_the_results": {"notes": ["Aligned by the mean electrostatic potential, HSE06's valence-band top lies 0.87 eV below r²SCAN's, and its conduction-band bottom 0.32 eV above r²SCAN's, whose gap is 4.53 eV with the supercell's settings. Unless it is said below, a deep level stays put while those edges move, so its depth changes by that edge's shift.", "The charges' crossing (+1/−1) lies 5.21 eV above the valence-band top.", "At a charge of +1, it has 7 O at 2.32 to 2.55 Å, where Ca had 7 O at 2.25 to 2.52 Å. At a charge of −1, it has 7 O at 2.37 to 2.67 Å, where Ca had 7 O at 2.25 to 2.52 Å. At a charge of 0 the defect has the localised electron. 40% of its orbital is on one Ge, with 31% in all on four O nearby. The Ge's 6 bonds to O, of 1.79 to 1.96 Å, lengthen by between 0.07 and 0.22 Å.", "The following capture's numbers are only for information, and aren't settled, since the energy of one of its two charges isn't. At a charge of 0 the defect can capture a hole from the valence-band top, which frees 5.05 eV. The atoms then move, by 2.6 amu^½ Å in mass-weighted distance, and give 1.60 eV to phonons, so the emission peaks at 3.45 eV. Of that relaxation, 0.37 eV is the correction for the cell's size, mostly for the ions' polarisation beyond it. The motion and its forces are only those within the cell. By the forces that set off that motion, the phonons' mean energy is 77 meV, and so the Huang–Rhys factor is 21. That makes the band 0.83 eV wide at half its height in the cold, and 0.87 eV at 300 K. The two states' parabolas cross 1.9 eV up, which is the classical barrier to capture without light. Any error in HSE06's gap passes into these energies.", "Where La has a partly filled d or f shell, its levels are less sure, since r²SCAN misplaces such a shell. At a charge of −1 the extra electrons spread widely from each of the search's usual starting structures that settled in PBEsol, whose conduction band lies too low. So four distorted starting structures were relaxed again at a k-point where that band lies 0.60 eV higher. The lowest structure that kept those electrons localised was relaxed in r²SCAN at the usual k-point, and kept them there too.", "At a charge of 0 the electron is loosely trapped. In our tests such ones came out up to 1.1 eV deeper than in HSE06, so that charge's energy and levels aren't settled.", "These numbers aren't settled, and are only for information. The charges that came out stable are +1, 0 and −1. With the Fermi level at the valence-band top, the formation energy came out at 2.33 eV at a charge of 0. A localised carrier's energy is from an orbital of the distorted cell without it, and moves with its band edge from r²SCAN to HSE06. Counted from the valence-band top, the runs put the level (+1/0) at 5.05 eV and the level (0/−1) at 5.37 eV.", "O₂ is taken as no richer than at 1000 K and 1 bar, and all else is at 0 K. With the Fermi level less than 2.71 eV above the valence-band top its energy is below zero, so it would form until it had pushed the Fermi level back.", "Only the nearest neighbours are listed, so longer bonds may be left out. HSE06 often makes so wide a gap too narrow, by a few tenths of an eV or, in the widest, by over 2 eV, so levels may lie further from one edge or both than is given, and one just inside the true gap may be missed. The edges' error also passes into the formation energies of charged states, and of those with a shallow or localised carrier."], "on_the_method": {"known_error": "Twenty donors' levels were 0.15 eV from measured ones on average, but the seven deeper than 0.1 eV were 0.4 off and the worst 1.4; formation energies were 0.5 eV off for Schottky and Frenkel pairs, nearly all in halides, and a like calculation of neutral oxygen vacancies was 0.8 eV off."}}, "run_times": {"this_property": ["Our DFT code, r²SCAN single point (16 atoms, 63 k-points): 8 s on 4 vCPUs (AMD EPYC).", "Our DFT code, HSE06 single point with band energies (16 atoms, 30 k-points, bands at 1 k-point): 46 s on 16 vCPUs (AMD EPYC).", "Our DFT code, r²SCAN single point with band energies (16 atoms, 135 k-points, bands at 4 k-points): 15 s on 4 vCPUs (AMD EPYC).", "Our DFT code, r²SCAN DFPT Γ-point phonons, permittivity and Born charges with their ground state (16 atoms, 63 k-points, further k-points of its own for the field's response): 18 s on 16 vCPUs (AMD EPYC).", "pydefect, finite-size charge corrections, 15 runs: 2 to 3 s each on 4 vCPUs (AMD EPYC), summing to 37 s.", "Its runs, timed or not, include those on the perfect crystal, and any on an element, but not those behind its hull of competing phases."]}}